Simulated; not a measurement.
{"formula": "Ac2Mg6Si3", "space_group": "P-62m", "property": "plasma frequency and Fermi velocity", "method": {"name": "r²SCAN", "program": "The DFT code and BoltzTraP2 26.3.1", "known_error": "In our tests on 28 metals, its plasma frequencies missed the measured ones by 13% in the median and were mostly too high, most of all in the magnets Fe and FeSn, at 1.7 and 2.6 times the measured."}, "notes": ["BoltzTraP2 interpolated the bands from 176 irreducible k-points. The sums over the Fermi surface are at 300 K, without spin–orbit coupling. The plasma frequency is Drude's, unscreened. All electrons are taken to have one mean free path λ, which isn't calculated. Correlations that make electrons heavier are left out."], "caution": "Some of these results are doubtful; see the notes after them.", "structure": {"cell": {"a": 8.345, "c": 4.421}, "sites": [["Ac", "2c", "1/3", "2/3", 0], ["Mg", "3f", 0.203, 0, 0], ["Mg", "3g", 0.7071, 0, 0.5], ["Si", "3g", 0.3831, 0, 0.5]], "relaxed_in": "r²SCAN", "starting_structure": "a calculated one from the Alexandria database"}, "values": {"plasma_frequency_eV": 1.35, "rms_fermi_velocity_1e5_m_per_s": 3.52, "resistivity_times_mean_free_path_1e-16_ohm_m2": 106, "lowest_plasma_frequency_eV": 1.25, "highest_plasma_frequency_eV": 1.52, "resistivity_times_mean_free_path_along_best_axis_1e-16_ohm_m2": 84.4, "resistivity_times_mean_free_path_along_worst_axis_1e-16_ohm_m2": 122}, "ground_state": {"method": "r²SCAN", "program": "dft", "energy_above_hull_meV_per_atom": 0, "magnetic_order": "none"}, "notes_on_the_results": {"notes": ["The plasma frequency is 1.25 eV in the ab plane and 1.52 along c, with a root mean square of 1.35. On their own k-mesh, these sums have 0.14 states per eV and atom at the Fermi level.", "The resistivity times λ is 122 × 10⁻¹⁶ Ω m² in the ab plane and 84.4 along c, with a harmonic mean of 106.", "In this method it has few carriers, whose number rests on a slight overlap of the bands, so these figures are only rough."]}, "run_times": {"this_property": ["r²SCAN single point with band energies (11 atoms, 225 k-points, bands at 42 k-points): 58 s on 4 vCPUs (Intel Xeon).", "r²SCAN single point with band energies, 4 runs (11 atoms, 225 k-points): from 19 s (bands at 80 k-points) to 48 s (bands at 320 k-points) on 16 vCPUs (Intel Xeon), summing to 2.5 min.", "BoltzTraP2, band interpolation and Boltzmann transport, 3 runs (11 atoms, 3 bands): from 3 s (42 irreducible k-points) to 4 s (176 irreducible k-points) on 4 vCPUs (AMD EPYC), summing to 10 s.", "Together these used 44 vCPU-minutes."]}}